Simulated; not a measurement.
{"formula": "LiSr2PuO6", "space_group": "P2_1/c", "property": "magnetic ordering temperature, exchange couplings and magnons", "method": {"name": "r²SCAN+U (U = 1 eV on Pu) fit to collinear orders' energies, with a classical Monte Carlo", "program": "The DFT code and UppASD 6.0.2", "known_error": "Our tests had too few crystals with such spins to give its error."}, "notes": ["These values belong to the calculated collinear order, which may well not be the real one, and another order would have others.", "The couplings are from the energies of collinear orders, with the relaxed crystal held. 17 runs were made, in cells of up to 40 atoms. The k-meshes have 16 to 36 points.", "The Curie–Weiss temperature is much rougher than an ordering temperature, and can have the wrong sign where couplings compete.", "With the same couplings, quantum spins S would have mean-field and Curie–Weiss temperatures (S + 1)/S times as large as these classical ones.", "With a U the couplings and magnons may still be too strong. Classical spins order too low, which can hide that in the temperature.", "The remaining notes are on the crystal's structure and ground state.", "With spin–orbit coupling a gap in r²SCAN+U is usually too narrow, so it needn't be nearer the real one than the gap without.", "r²SCAN+U can choose the wrong magnetic order, or give one to a crystal that really has none."], "caution": "Some of these results are doubtful; see the notes after them.", "values": {"neel_temperature_K": null}, "structure": {"cell": {"a": 5.769, "b": 5.802, "c": 9.916, "beta": 125.41}, "sites": [["Li", "2a", 0, 0, 0], ["Sr", "4e", 0.2416, 0.0374, 0.7481], ["Pu", "2d", 0.5, 0, 0.5], ["O", "4e", 0.188, 0.2017, 0.464], ["O", "4e", 0.2605, 0.7238, 0.46], ["O", "4e", 0.3326, 0.0185, 0.2595]], "relaxed_in": "r²SCAN+U (U = 1 eV on Pu)", "starting_structure": "a calculated one from the Alexandria database"}, "ground_state": {"method": "r²SCAN+U", "program": "dft", "energy_above_hull_meV_per_atom": 0, "magnetic_order": "antiferromagnetic", "kind_of_order_is_decided_in_this_method": false}, "notes_on_the_results": {"notes": ["Because of the f moments of Pu, none of the figures below is given as a value.", "They are fitted to E = −Σ J e·e over pairs of unit vectors, so a positive J favours parallel spins. There are 6 couplings, out to 8.2 Å, which take in those of longer bonds. The fit has no separate term for one bond within that reach, at 8.18 Å, so its coupling is either missing or taken in by others. The fit misses the energies by 0.00 meV per spin, where those energies span 0.40 meV per spin. The spins are Pu 1.0 μB, by the orders' net moments. Spin–orbit coupling is left out, and the functional describes the f moments of Pu badly, so what follows may be far from the truth.", "The chief couplings in meV, each with the first atom's number of such neighbours and how their spins lie: Pu–Pu −0.05 (4 at 5.75 Å, opposed), −0.04 (4 at 5.75 Å, opposed), −0.01 (2 at 5.75 Å, parallel), −0.09 (2 at 5.80 Å, parallel), −0.01 (2 at 8.08 Å, parallel), −0.01 (2 at 8.18 Å, parallel).", "All of one atom's couplings add up to: Pu +0.12 meV. In such a sum each counts as positive where it favours this order. In the model, parallel spins lie 0.36 meV per spin above this order, with the structure held.", "Cooled in UppASD, the model ends in a spiral or canted state, 0.07 meV per spin below this order. That gain is 54.8% of the cooled state's energy. In that state the Pu–Pu pairs at 5.75 Å that are opposed in this order have a mean cosine of −0.42, and the Pu–Pu pairs at 5.80 Å that are parallel in this order have a mean cosine of −0.65.", "In a classical Monte Carlo (UppASD) the cooled state orders at 0.46 K, against 0.97 K in mean field. That state isn't the collinear order that was calculated. The Curie–Weiss temperature is −2.3 K for these classical spins.", "The remaining notes are on the crystal's structure and ground state.", "The ground state's moments on plutonium are the spins alone, without the orbital moments that spin–orbit coupling brings. The real moments on plutonium, and their order, may be quite different, or they may vanish.", "The magnetic order is undecided, since the lowest states are too close to rank with confidence.", "The gap depends on the order: in r²SCAN+U and on the same k-points, another state, with a net moment of 1.0 μB per formula unit, has a gap that is 0.12 eV narrower."]}, "run_times": {"this_property": ["r²SCAN+U single point, 16 runs (spin-polarised): from 24 s (20 atoms, 36 k-points) to 73 s (40 atoms, 16 k-points) on 16 vCPUs (Intel Xeon), summing to 15 min.", "r²SCAN+U single point (20 atoms, 36 k-points, spin-polarised): 63 s on 4 vCPUs (Intel Xeon).", "UppASD, classical Heisenberg Monte Carlo temperature scan with the model's ground state (2 spins and 16 couplings per cell, supercells of some thousands of spins): 21 s on 16 vCPUs (AMD EPYC).", "Together these used 4.0 vCPU-hours."]}}